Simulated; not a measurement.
{"formula": "CuFe(PO4)2", "space_group": "R3", "property": "relaxed structure and formation energy", "method": {"name": "r²SCAN+U (U = 2.5 eV on Fe)", "program": "dft", "known_error": "On oxides and halides with a U in our tests, it missed measured formation enthalpies by 0.03 eV per atom and volumes by 1% on average. Its competing phases and elements may have used any of our builds. Put on one zero, their energies agreed within 0.13 meV per atom in nine of ten, but about one magnetic run in fifty ended in another state."}, "notes": ["A learned potential took the relaxation's first steps, and DFT finished it. No distortion of lower symmetry was looked for, except any that an order of spins or orbitals brings, so the crystal may be unstable against one.", "The hull is built from a list of measured and predicted phases of these elements, in the same method. Most of those were relaxed by a learned potential and then loosely by DFT, which in a few left the potential's cell as it was.", "The energies of the metals with a U, and of O₂, F₂ and Cl₂, each have a shift that is fitted to measured formation enthalpies.", "A label such as Cu1 counts that element's sites, in the structure's order.", "The formation energy is relative to fcc Cu, Fe's fitted energy, black P (measured enthalpies usually start from red P or else from white P, which lies higher) and O₂'s fitted energy.", "r²SCAN binds monovalent Cu in oxides too weakly against divalent Cu and the metal, by about 0.1 eV for each Cu atom in our test against measurement. So it makes Cu₂O unstable against CuO and Cu, though the real one is stable.", "r²SCAN+U can choose the wrong magnetic order, or give one to a crystal that really has none."], "caution": "Some of these results are doubtful; see the notes after them.", "values": {"formation_energy_eV_per_atom": -1.887, "energy_above_hull_meV_per_atom": 89, "band_gap_eV": 0.33, "gap_is_direct": false, "least_direct_gap_eV": 0.44, "density_g_per_cm3": 3.64, "volume_Å3_per_atom": 11.74, "magnetic_order": "ferrimagnetic", "kind_of_order_is_decided_in_this_method": true, "net_moment_μB_per_formula_unit": 1.0, "dimensions_of_bonding": 3, "is_polar": true, "nearest_neighbours_Å": {"P–O": 1.51, "Fe–O": 1.9, "Cu–O": 1.92}, "neighbours": {"Cu1 and Cu3": "6 O at 2.07 to 2.10 Å", "Cu2": "6 O (3 at 1.92 and 3 at 2.00 Å) [CuO₆ octahedron, angles 77 to 101°]", "Fe1, Fe2 and Fe3": "6 O at 1.90 to 2.06 Å [FeO₆ octahedron, angles 76 to 101°]", "P1 and P2": "4 O at 1.51 to 1.57 Å", "O1, O3 and O5": "1 P at 1.51 Å and 1 Fe at 1.90 to 1.91 Å (P–O–Fe 151°)", "O2": "1 P at 1.51 Å and 1 Cu at 1.92 Å (P–O–Cu 149°)", "O4, O6 and O7": "1 P at 1.55 to 1.57 Å, 1 Fe at 2.05 to 2.06 Å and 1 Cu at 2.08 to 2.10 Å", "O8": "1 P at 1.56 Å and 2 Cu at 2.00 and 2.07 Å"}, "shortest_distances_of_other_pairs_Å": {"Cu–Cu": 2.88, "Cu–Fe": 2.92}, "lowest_mixture_of_other_formulas": [{"formula": "CuFe2(P2O7)2", "space_group": "P2_1/c", "share_of_atoms": 0.438, "formation_energy_eV_per_atom": -2.172, "structure_is_from": "the Materials Project"}, {"formula": "Cu3Fe4(PO4)6", "space_group": "P-1", "share_of_atoms": 0.385, "formation_energy_eV_per_atom": -2.043, "structure_is_from": "OQMD"}, {"formula": "Cu3(PO4)2", "space_group": "P-1", "share_of_atoms": 0.135, "formation_energy_eV_per_atom": -1.758, "structure_is_from": "the Materials Project"}, {"formula": "O2", "share_of_atoms": 0.042}], "energy_above_that_mixture_meV_per_atom": 89}, "structure": {"cell": {"a": 8.511, "c": 20.218}, "sites": [["Cu", "3a", 0, 0, 0], ["Cu", "3a", 0, 0, 0.1423], ["Cu", "3a", 0, 0, 0.5002], ["Fe", "3a", 0, 0, 0.3551], ["Fe", "3a", 0, 0, 0.6451], ["Fe", "3a", 0, 0, 0.8556], ["P", "9b", 0.0011, 0.2989, 0.7509], ["P", "9b", 0.0013, 0.7058, 0.2486], ["O", "9b", 0.0093, 0.204, 0.8127], ["O", "9b", -0.0026, 0.7981, 0.1853], ["O", "9b", 0.0165, 0.812, 0.3104], ["O", "9b", 0.0209, 0.8384, 0.9263], ["O", "9b", 0.1387, 0.4632, 0.3555], ["O", "9b", 0.1576, 0.4988, 0.0934], ["O", "9b", 0.1656, 0.6738, 0.24], ["O", "9b", 0.1732, 0.4888, 0.7402]], "relaxed_in": "r²SCAN+U (U = 2.5 eV on Fe)", "before_relaxation": {"source": "a calculated one from the Alexandria database", "space_group": "R3", "cell": {"a": 8.611, "c": 20.71}, "sites": [["Cu", "3a", 0, 0, 0], ["Cu", "3a", 0, 0, 0.1435], ["Cu", "3a", 0, 0, 0.4991], ["Fe", "3a", 0, 0, 0.3561], ["Fe", "3a", 0, 0, 0.6448], ["Fe", "3a", 0, 0, 0.8564], ["P", "9b", 0.0011, 0.2968, 0.7508], ["P", "9b", 0.0013, 0.706, 0.2492], ["O", "9b", 0.0012, 0.1993, 0.8119], ["O", "9b", 0.0024, 0.7975, 0.1857], ["O", "9b", 0.0143, 0.8136, 0.309], ["O", "9b", 0.0231, 0.8382, 0.9249], ["O", "9b", 0.142, 0.4635, 0.3564], ["O", "9b", 0.1596, 0.4909, 0.0914], ["O", "9b", 0.164, 0.6724, 0.2419], ["O", "9b", 0.1789, 0.481, 0.7411]]}}, "notes_on_the_results": {"notes": ["Through its 6 O, Cu1 shares faces with 1 Cu and 1 Fe, and corners with 6 P. Through its 6 O, Cu2 shares a face with 1 Cu, and corners with 6 P. Through its 6 O, Cu3 shares faces with 2 Fe, and corners with 6 P. Through its 6 O, each Fe shares a face with 1 Cu, and corners with 6 P. Through its 4 O, each P shares corners with 3 Cu and 3 Fe.", "Another structure of this formula, one from Alexandria in space group P2_1/m, lies 34 meV per atom below the crystal. That structure has a formation energy of −1.920 eV per atom and 12.0 Å³ per atom, and is listed with 24 atoms in its primitive cell. On its own mesh of k-points, that structure's gap is 0.3 eV in r²SCAN+U (a full calculation may find another magnetic order, and a gap that differs by about 1 eV).", "Occupations of the d shells' natural orbitals, out of 1 for each spin, with U = 2.5 eV on Fe: Fe1, majority 1.00, 0.99 × 2, 0.98 × 2 and minority 0.22 × 2, 0.11 × 2, 0.08; Fe2, majority 1.00, 0.99 × 2, 0.98 × 2 and minority 0.22 × 2, 0.11 × 2, 0.08; Fe3, majority 1.00, 0.99 × 2, 0.98 × 2 and minority 0.22 × 2, 0.11 × 2, 0.08.", "The electrons with a U may settle in several states, and this is the lowest that a search found in this cell.", "The band gap runs from the top of the valence bands at a point near k = (0, 0, 0.88) in the majority spin to the bottom of the conduction bands at the zone-boundary point k = (0, 0.5, 1) in the other. The least direct gap within one spin lies at the zone-boundary point k = (0.5, 0, 0.5). Here k is in the reciprocal axes of the conventional cell.", "The crystal has moments on Cu, which has no U, and in our tests on such compounds the gap in r²SCAN+U was typically a third of HSE06's."]}, "run_times": {"relaxation_and_ground_state": ["The learned potential PET-OMat, first guess at the structure, which DFT may not use (36 atoms): 15 s on 4 vCPUs (AMD EPYC).", "r²SCAN+U single point, 63 runs (spin-polarised): from 13 s (36 atoms, 4×4×4 k-mesh, light settings) to 2.4 min (72 atoms, 64 k-points) on 16 vCPUs, summing to 37 min.", "r²SCAN+U single point, 2 runs (36 atoms, 16 k-points, spin-polarised, light settings): 12 to 38 s each on 4 vCPUs.", "r²SCAN+U search for the lowest filling of the orbitals, 2 runs (36 atoms, 9 k-points, spin-polarised, light settings): 29 s to 3.6 min each on 4 vCPUs.", "r²SCAN+U relaxation, 8 runs (spin-polarised): from 35 s (36 atoms, 50 k-points, 6 steps) to 6.7 min (36 atoms, 5×5×5 k-mesh, 16 steps) on 16 vCPUs, summing to 18 min.", "r²SCAN+U single point (36 atoms, 4×4×4 k-mesh, light settings): 68 s on 16 vCPUs (Intel Xeon).", "r²SCAN+U single point with band energies, 3 runs (36 atoms, 128 k-points, spin-polarised): from 51 s (bands at 19 k-points) to 2.6 min (bands at 71 k-points) on 16 vCPUs, summing to 5.0 min.", "Together these used 17 vCPU-hours."]}}